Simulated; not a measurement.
{"formula": "KSi", "space_group": "P-43n", "property": "vacancy", "of": {"defect": "Si vacancy", "site": ["Si", "24i", 0.0623, 0.4269, 0.6831], "charge": 0}, "method": {"name": "r²SCAN supercell, relaxed in a fixed cell", "program": "dft", "known_error": "In 25 pure metals the vacancy's energy was 0.3 eV from the measured one on average and up to 1.1 eV off, and five vacancies other than O's in compounds with a gap were 0.2 to 1.1 eV too low; no alloy or metallic compound was checked, and of magnetic compounds only two oxides, whose O vacancies were 0.3 and 0.9 eV too high."}, "notes": ["It is in a supercell of 64 atoms that repeats every 12.6 Å.", "In the compound the chemical potential of Si is at most its element's, and wherever it is lower, the vacancy costs less by as much.", "Only the neutral defect was calculated, though in a crystal with a gap a charged one may cost less.", "An element's sites are numbered in the order in which the structure lists them.", "The remaining notes are on the crystal's structure and ground state.", "The gap in r²SCAN is typically 20 to 30% too narrow, by our tests."], "values": {"formation_energy_with_its_atom_put_in_its_element_eV": 1.54, "the_same_with_no_atom_moved_eV": 1.78, "element_as": "Si (space group Fd-3m)", "change_of_net_moment_muB": 2.0}, "structure": {"cell": {"a": 12.621}, "sites": [["K", "8e", 0.1663, 0.1663, 0.1663], ["K", "24i", 0.0658, 0.1407, 0.6634], ["Si", "8e", 0.4324, 0.4324, 0.4324], ["Si", "24i", 0.0623, 0.4269, 0.6831]], "relaxed_in": "r²SCAN", "starting_structure": "a measured one from the Crystallography Open Database"}, "ground_state": {"method": "r²SCAN", "program": "dft", "energy_above_hull_meV_per_atom": 0, "magnetic_order": "none"}, "notes_on_the_results": {"notes": ["Of the sites that DFT relaxed, the cheapest is Si2.", "Relaxing moves the nearest atoms: 3 Si by between 0.30 Å inwards and 0.21 Å outwards.", "The crystal's gap in r²SCAN is 1.60 eV, and the vacancy leaves 2.0 electrons in it, about 0.6 eV above the valence band. Its empty levels lie down to about 0.1 eV under the conduction band.", "A learned potential (PET-OMat) gave DFT its first guesses, and found no other low minimum by pushing the atoms around this vacancy. DFT also started from the undistorted crystal, and that gave the form that counts. Also relaxed: Si2 from its first guess, 0.12 eV higher (its largest move is Si's 0.33 Å and its highest filled level lies about 0.7 eV above the valence band); Si1, 0.14 eV higher (its largest move is Si's 0.37 Å and its highest filled level lies about 0.5 eV above the valence band)."]}, "run_times": {"this_property": ["The learned potential PET-OMat, relaxations of a supercell with a vacancy (63 atoms, 2 defect positions): 65 s on 16 vCPUs (AMD EPYC).", "r²SCAN relaxation in a fixed cell, 9 runs (4 k-points): from 15 s (63 atoms, 4 steps) to 62 s (63 atoms, 11 steps) on 16 vCPUs (AMD EPYC), summing to 5.0 min.", "r²SCAN single point, 20 runs (63 atoms, spin-polarised): from 16 s (4 k-points) to 2.6 min (3×3×3 k-mesh) on 16 vCPUs (AMD EPYC), summing to 14 min.", "r²SCAN single point (64 atoms, 4 k-points): 30 s on 4 vCPUs (AMD EPYC).", "Together these used 5.3 vCPU-hours.", "Its runs, timed or not, include those on the perfect crystal, but not any shared ones behind its element's energy."]}}